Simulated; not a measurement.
{"material": "amorphous SiO₂/largely crystalline HfO₂ with an oxide layer of 75% Ge and 25% B", "family": "dipole layers between amorphous silica and largely crystalline hafnia", "design": {"dopant": "Ge", "codopant": "B", "share": 25}, "added_cations_1e14_per_cm2": {"B": 1.81, "Ge": 5.44}, "method": "Learned potentials made this structure. NEP89 quenched the two films, and PET-MAD relaxed them, and then, with every mass set to 25 u, melted the middle of the stack at 5000 K, held it at 3200 K for 4.5 ps, cooled it to 1400 K in 9 ps and then to 100 K, and relaxed it. r²SCAN at 500 eV (PAW, Γ point, dipole correction) then relaxed it for up to 12 steps, towards 0.12 eV/Å. Atoms tagged 0 stayed where the potentials put them, and those tagged 2 moved as one body. The undoped stacks' and crystalline oxides' values were calculated beforehand in the DFT code, with the same PAW files. A threshold shift is the vacuum step of a blank, which is the same stack with a layer of HfO₂, less this stack's.", "check_against_measurements": "This method missed its check: for six elements, differences between mean shifts were 0.32 V off, where 0.25 was allowed and predicting no change gives 0.44. That supports a large change's direction, and not its size. The other quantities are unchecked. No measured shift was compared for B. No measured shift was compared for Ge.", "limits": "There is no silicon channel, gate metal or fixed charge, and the layer was put at the interface by hand. The potentials have no explicit long-range electrostatics. PET-MAD's energies favour large dipoles more than r²SCAN's do, so it probably exaggerates differences between layers. The slab's free faces can set its gap. The melt's height is fixed by an assumed volume for each oxide, which the added thickness mostly repeats.", "note": "This is one small glass. Its step scatters from glass to glass by 0.6 to 1.2 V, depending on the layer, so only the mean of many is a prediction. A state's shares are as the DFT code divides it among the atoms, and another division would give other shares.", "zero_of_the_shifts": "The blank only adds HfO₂ to HfO₂, which should shift nothing, yet its vacuum step lies 0.26 ± 0.05 V from that of the stack with no layer, for an unknown cause. So the zero of these shifts is unsure by about that much, and those from the blank were mostly more negative than the measured ones. This layer's mean shift is negative from the blank and positive from the stack with no layer, so the calculation doesn't show which way it moves a threshold.", "threshold_shift_of_all_cells_V": {"mean": -0.161, "standard_error": 0.087, "cells": 124, "mean_from_the_stack_with_no_layer": 0.099}, "r2SCAN": {"vacuum_step_hafnia_less_silica_eV": -0.753, "slab_gap_eV": 4.065, "highest_filled_state_shares": {"Si": 0.0, "O": 0.95, "Hf": 0.04, "Ge": 0.0, "B": 0.0}, "lowest_empty_state_shares": {"Si": 0.03, "O": 0.56, "Hf": 0.23, "Ge": 0.19, "B": 0.0}, "threshold_shift_V": -1.025, "largest_force_left_eV_per_angstrom": 0.029, "dopants": {"B": {"effective_coordination_number": 2.98, "oxygen_bond_angstrom": 1.365, "share_of_its_oxygens_on_Si": 0.33, "share_of_its_oxygens_on_Hf": 0.67}, "Ge": {"effective_coordination_number": 4.39, "oxygen_bond_angstrom": 1.791, "share_of_its_oxygens_on_Si": 0.16, "share_of_its_oxygens_on_Hf": 0.8}}, "Si_O_Si_bridges": 43, "oxygens_on_one_Si": 10, "O_O_bonds": 0}, "structure_from_the_learned_potentials": {"cell_angstrom": [10.5, 10.5, 29.0], "elements": "Si O O Si O O O O O O O O O O Si O O O O Si O Si O Si O O O Si O O Si O Si Si O O O O O Si O O Si Si Si Si Si O O O O O O Si Si O O O Si Si Si Si O O O O O O Si Si O O O O O Hf O O Hf Hf O O O Hf Hf O Hf O Hf O O Hf O O O O O O O O O O Hf Hf O Hf O Hf Hf Hf O O Hf O O O O O O O O Hf O O O O O O Hf O O Hf O Hf Hf O Hf O Hf Hf Hf O O O O Ge O O Ge O Ge O B Ge O O O O O O Ge B O O Ge O O", "tags": "01100000110010110111111101010010011001101110101111100110110000110000011012222112121222122211122222122121112111112111221112112121122211112221212211111111111111111111111", "positions_angstrom": [[5.218, 5.362, 8.01], [1.583, 6.334, 11.416], [8.309, 3.653, 9.508], [4.324, 3.213, 6.121], [1.137, 1.319, 5.937], [6.629, 0.207, 6.139], [0.399, 10.289, 8.091], [4.559, 6.758, 7.451], [2.742, 5.027, 9.467], [5.519, 3.245, 15.635], [2.836, 3.386, 5.479], [2.194, 7.564, 6.667], [0.706, 8.34, 10.124], [7.838, 1.337, 8.257], [1.881, 3.618, 9.246], [9.659, 6.091, 10.158], [4.456, 1.588, 6.25], [8.782, 8.953, 9.46], [8.531, 9.159, 18.164], [8.934, 0.531, 12.096], [5.74, 5.452, 9.552], [4.642, 9.665, 9.394], [4.252, 0.078, 10.653], [5.336, 1.0, 11.486], [0.028, 6.51, 5.519], [7.128, 7.279, 11.161], [10.154, 7.907, 7.672], [0.208, 7.051, 11.02], [5.563, 3.87, 5.245], [4.366, 4.037, 7.544], [3.079, 2.882, 11.815], [4.326, 9.26, 6.298], [7.028, 4.199, 5.947], [9.516, 4.753, 9.161], [10.102, 8.789, 15.068], [3.38, 8.829, 8.663], [7.637, 2.713, 6.155], [6.735, 8.395, 13.92], [3.636, 0.599, 16.183], [1.472, 2.885, 6.216], [4.218, 6.747, 11.046], [6.053, 8.914, 9.782], [5.823, 9.731, 14.133], [0.607, 7.782, 6.349], [2.968, 5.688, 10.966], [0.201, 0.11, 6.47], [7.528, 8.774, 10.483], [5.697, 0.052, 12.732], [10.356, 0.006, 12.712], [9.099, 1.386, 10.706], [6.164, 0.579, 18.067], [1.792, 2.91, 7.807], [9.182, 0.542, 6.158], [5.792, 6.234, 10.97], [7.937, 2.036, 9.738], [9.522, 5.233, 7.568], [6.556, 1.617, 10.556], [2.484, 2.584, 10.331], [10.381, 8.952, 8.904], [7.81, 1.194, 6.655], [5.103, 0.162, 6.691], [3.623, 8.076, 7.238], [0.346, 3.945, 9.577], [7.967, 9.756, 11.707], [5.194, 0.178, 8.299], [0.514, 9.245, 5.634], [6.644, 5.122, 7.242], [0.252, 3.848, 5.742], [9.777, 5.136, 5.981], [3.202, 9.645, 15.607], [2.534, 3.45, 14.838], [8.309, 4.967, 5.259], [3.959, 5.693, 15.576], [5.369, 8.469, 21.93], [5.37, 5.75, 21.746], [1.872, 7.004, 23.327], [1.871, 5.751, 21.746], [7.52, 2.011, 19.991], [0.194, 1.938, 16.848], [5.367, 1.749, 23.319], [3.295, 9.742, 19.642], [3.617, 0.456, 23.684], [3.43, 1.84, 20.032], [7.118, 9.587, 22.216], [0.119, 4.342, 22.233], [1.866, 3.224, 21.937], [5.643, 1.392, 19.753], [7.116, 2.896, 23.753], [8.866, 1.749, 23.322], [8.869, 3.227, 21.94], [4.846, 2.714, 18.218], [2.104, 5.048, 15.855], [2.44, 4.713, 17.925], [7.118, 8.151, 23.75], [1.862, 0.5, 21.732], [8.873, 5.755, 21.752], [8.866, 0.502, 21.733], [1.871, 8.471, 21.929], [9.702, 6.755, 16.547], [0.116, 2.896, 23.755], [5.367, 0.498, 21.732], [6.874, 5.609, 15.343], [3.619, 4.339, 22.226], [1.788, 5.824, 19.568], [0.479, 10.491, 17.64], [7.157, 6.543, 13.604], [3.62, 8.152, 23.748], [1.618, 0.7, 19.616], [5.381, 1.466, 16.465], [5.603, 5.781, 19.602], [7.071, 4.492, 20.152], [1.882, 2.175, 18.074], [5.37, 7.003, 23.328], [5.566, 5.308, 17.753], [7.04, 9.964, 20.104], [3.609, 4.518, 20.071], [7.116, 0.454, 23.689], [3.622, 5.708, 23.701], [2.844, 8.666, 16.918], [9.071, 2.015, 17.987], [2.074, 2.191, 12.878], [3.62, 9.587, 22.212], [9.034, 6.049, 14.101], [1.263, 6.377, 14.644], [7.12, 5.708, 23.706], [8.411, 4.61, 17.862], [8.87, 8.474, 21.938], [0.102, 9.789, 20.109], [8.957, 4.897, 16.056], [5.369, 3.223, 21.934], [0.127, 5.708, 23.709], [1.866, 1.749, 23.32], [10.113, 7.614, 12.423], [8.852, 3.602, 19.46], [8.998, 0.497, 19.526], [6.889, 7.258, 19.612], [0.121, 9.589, 22.214], [0.114, 0.454, 23.689], [8.872, 7.006, 23.334], [10.305, 8.408, 17.441], [7.118, 4.341, 22.231], [0.165, 4.607, 20.004], [3.617, 2.897, 23.75], [0.124, 8.152, 23.748], [0.287, 3.99, 16.355], [3.243, 3.197, 18.809], [1.146, 1.564, 14.937], [1.914, 9.654, 14.623], [10.36, 7.248, 14.169], [9.445, 0.842, 15.297], [3.747, 8.515, 18.46], [8.594, 3.044, 15.105], [8.726, 1.836, 14.544], [6.887, 8.77, 18.787], [4.548, 2.287, 12.018], [3.224, 4.48, 12.004], [0.921, 7.338, 18.665], [5.411, 8.63, 17.838], [10.458, 1.848, 20.005], [4.405, 9.111, 14.66], [0.316, 10.401, 14.408], [1.956, 2.412, 14.215], [6.373, 0.282, 15.217], [3.675, 6.99, 19.334], [5.408, 4.903, 16.091], [6.105, 5.432, 12.337], [8.32, 1.502, 13.26]]}, "structure_after_r2SCAN": {"cell_angstrom": [10.5, 10.5, 29.0], "elements": "Si O O Si O O O O O O O O O O Si O O O O Si O Si O Si O O O Si O O Si O Si Si O O O O O Si O O Si Si Si Si Si O O O O O O Si Si O O O Si Si Si Si O O O O O O Si Si O O O O O Hf O O Hf Hf O O O Hf Hf O Hf O Hf O O Hf O O O O O O O O O O Hf Hf O Hf O Hf Hf Hf O O Hf O O O O O O O O Hf O O O O O O Hf O O Hf O Hf Hf O Hf O Hf Hf Hf O O O O Ge O O Ge O Ge O B Ge O O O O O O Ge B O O Ge O O", "tags": "01100000110010110111111101010010011001101110101111100110110000110000011012222112121222122211122222122121112111112111221112112121122211112221212211111111111111111111111", "positions_angstrom": [[5.218, 5.362, 8.01], [1.491, 6.336, 11.437], [8.25, 3.693, 9.484], [4.324, 3.213, 6.121], [1.137, 1.319, 5.937], [6.629, 0.207, 6.139], [0.399, 10.289, 8.091], [4.559, 6.758, 7.451], [2.655, 5.042, 9.467], [5.528, 3.181, 15.328], [2.836, 3.386, 5.479], [2.194, 7.564, 6.667], [0.645, 8.35, 10.161], [7.838, 1.337, 8.257], [1.837, 3.617, 9.243], [9.609, 6.092, 10.155], [4.456, 1.588, 6.25], [8.744, 8.91, 9.388], [8.151, 9.092, 17.777], [8.859, 0.509, 11.93], [5.687, 5.406, 9.544], [4.616, 9.671, 9.381], [4.22, 0.107, 10.61], [5.312, 1.016, 11.446], [0.028, 6.51, 5.519], [7.049, 7.244, 11.103], [10.154, 7.907, 7.672], [0.117, 7.066, 11.064], [5.563, 3.87, 5.245], [4.366, 4.037, 7.544], [3.047, 2.847, 11.776], [4.326, 9.26, 6.298], [7.028, 4.199, 5.947], [9.488, 4.761, 9.162], [10.164, 8.791, 14.964], [3.38, 8.829, 8.663], [7.637, 2.713, 6.155], [6.811, 8.365, 13.805], [3.472, 0.5, 15.776], [1.472, 2.885, 6.216], [4.129, 6.729, 11.016], [5.994, 8.854, 9.718], [5.814, 9.636, 14.002], [0.607, 7.782, 6.349], [2.865, 5.681, 10.978], [0.201, 0.11, 6.47], [7.478, 8.733, 10.387], [5.678, 0.001, 12.628], [10.276, -0.022, 12.492], [9.077, 1.398, 10.587], [5.85, 0.538, 17.785], [1.792, 2.91, 7.807], [9.182, 0.542, 6.158], [5.687, 6.208, 10.933], [7.891, 2.08, 9.7], [9.522, 5.233, 7.568], [6.516, 1.661, 10.515], [2.496, 2.571, 10.275], [10.381, 8.952, 8.904], [7.81, 1.194, 6.655], [5.103, 0.162, 6.691], [3.623, 8.076, 7.238], [0.293, 3.91, 9.576], [7.88, 9.752, 11.571], [5.194, 0.178, 8.299], [0.514, 9.245, 5.634], [6.644, 5.122, 7.242], [0.252, 3.848, 5.742], [9.777, 5.136, 5.981], [3.089, 9.523, 15.217], [2.512, 3.207, 14.784], [8.309, 4.967, 5.259], [3.839, 5.577, 15.163], [4.955, 8.373, 21.559], [4.956, 5.654, 21.375], [1.458, 6.909, 22.957], [1.457, 5.655, 21.375], [7.109, 1.947, 19.696], [-0.229, 1.948, 16.48], [4.953, 1.653, 22.948], [2.886, 9.657, 19.277], [3.203, 0.36, 23.313], [3.034, 1.765, 19.684], [6.704, 9.491, 21.845], [-0.295, 4.246, 21.862], [1.452, 3.128, 21.566], [5.239, 1.353, 19.437], [6.702, 2.8, 23.382], [8.452, 1.653, 22.951], [8.455, 3.132, 21.57], [4.455, 2.646, 17.853], [2.006, 4.937, 15.545], [2.14, 4.678, 17.581], [6.704, 8.055, 23.379], [1.448, 0.405, 21.362], [8.459, 5.659, 21.381], [8.452, 0.406, 21.362], [1.457, 8.375, 21.558], [9.503, 6.774, 16.0], [-0.297, 2.8, 23.384], [4.953, 0.402, 21.361], [6.778, 5.58, 15.064], [3.205, 4.243, 21.855], [1.408, 5.746, 19.218], [0.178, 10.463, 17.322], [7.201, 6.52, 13.346], [3.206, 8.057, 23.378], [1.207, 0.65, 19.256], [5.155, 1.43, 16.162], [5.217, 5.713, 19.236], [6.67, 4.412, 19.776], [1.454, 2.156, 17.761], [4.956, 6.907, 22.958], [5.304, 5.239, 17.394], [6.66, 9.862, 19.757], [3.209, 4.433, 19.721], [6.702, 0.359, 23.318], [3.208, 5.612, 23.33], [2.559, 8.607, 16.515], [8.679, 1.958, 17.688], [2.021, 2.078, 12.762], [3.206, 9.492, 21.841], [8.989, 5.765, 13.768], [1.201, 6.309, 14.405], [6.706, 5.612, 23.335], [8.235, 4.644, 17.565], [8.456, 8.378, 21.567], [-0.326, 9.69, 19.702], [8.762, 4.802, 15.747], [4.955, 3.127, 21.563], [-0.287, 5.612, 23.338], [1.452, 1.653, 22.95], [9.955, 7.613, 12.439], [8.478, 3.532, 19.15], [8.558, 0.439, 19.198], [6.489, 7.194, 19.246], [-0.293, 9.493, 21.843], [-0.3, 0.358, 23.318], [8.458, 6.91, 22.963], [10.011, 8.49, 17.174], [6.705, 4.246, 21.86], [-0.2, 4.525, 19.646], [3.203, 2.801, 23.379], [-0.29, 8.056, 23.377], [0.109, 3.953, 15.972], [2.851, 3.116, 18.459], [0.988, 1.426, 14.758], [1.919, 9.596, 14.102], [10.19, 7.107, 14.22], [9.273, 0.651, 15.018], [3.387, 8.454, 18.094], [8.514, 2.834, 15.029], [8.57, 1.664, 14.349], [6.517, 8.703, 18.416], [4.527, 2.291, 12.016], [3.115, 4.449, 11.995], [0.566, 7.258, 18.282], [5.045, 8.606, 17.473], [10.041, 1.764, 19.697], [4.391, 8.953, 14.432], [0.291, 10.302, 14.151], [1.892, 2.237, 14.104], [6.298, 0.21, 15.088], [3.31, 6.918, 18.948], [5.287, 4.839, 15.725], [6.017, 5.371, 12.258], [8.18, 1.482, 13.052]]}, "run_times": ["melt and quench of 2 cells with the learned potential PET-MAD, 64 runs (167 atoms): 2,628 to 5,734 s each on 4 vCPUs (AMD EPYC, Intel Xeon).", "r²SCAN relaxation, 127 runs (167 atoms): 89 to 947 s each on 16 vCPUs (AMD EPYC, Intel Xeon).", "HSE06 single point, 4 runs (167 atoms): 550 to 1,149 s each on 16 vCPUs (AMD EPYC, Intel Xeon)."]}